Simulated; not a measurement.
{"formula": "KHfO(AsO4)", "space_group": "C2/c", "property": "spin–orbit splittings at the band edges", "method": {"name": "r²SCAN with spin–orbit coupling", "program": "dft", "known_error": "In our tests on 11 semiconductors with no atom heavier than tellurium, r²SCAN's split-off energies were typically 5% under the measured ones (in Carrier and Wei, arXiv:cond-mat/0403409), while its gaps are usually too narrow, and its spin splittings have had only one test against measurement (Sakano et al., arXiv:1205.3005)."}, "notes": ["The bands, and so the gap, were made self-consistent with spin–orbit coupling, with no atom moved.", "The crystal has an inversion, which with time reversal keeps every level twofold, so no band's spins are split.", "Coordinates of k are in the reciprocal axes of the conventional cell.", "The remaining notes are on the crystal's structure and ground state.", "The gap in r²SCAN is typically 20 to 30% too narrow, by our tests."], "caution": "The crystal's structure or ground state is in some doubt; see the notes after the results.", "values": {"r²SCAN_gap_without_the_coupling_eV": 3.75, "r²SCAN_gap_with_the_coupling_eV": 3.74, "valence_top_at": "near k = (0.44, 0, 0)", "conduction_bottom_at": "Γ", "valence_spin_splitting_meV": 0, "valence_spin_splitting_coefficient_α_eV_Å": 0, "conduction_spin_splitting_meV": 0, "conduction_spin_splitting_coefficient_α_eV_Å": 0}, "structure": {"cell": {"a": 7.143, "b": 9.375, "c": 7.598, "beta": 115.45}, "sites": [["K", "4e", 0, 0.3301, 0.25], ["Hf", "4a", 0, 0, 0], ["As", "4e", 0, 0.6867, 0.25], ["O", "4e", 0, 0.0621, 0.25], ["O", "8f", 0.0882, 0.2107, 0.6179], ["O", "8f", 0.1892, 0.4217, 0.9031]], "relaxed_in": "r²SCAN", "starting_structure": "a calculated one from the Alexandria database"}, "ground_state": {"method": "r²SCAN", "program": "dft", "energy_above_hull_meV_per_atom": 35, "magnetic_order": "none"}, "notes_on_the_results": {"notes": ["Without the coupling, neither edge is a threefold level that lies clear of the other bands, so no split-off energy is given.", "The remaining notes are on the crystal's structure and ground state.", "The crystal lies 35 meV per atom above another structure of this formula, one built by analogy with a form of KTiAsO₅, in space group Pna2_1."]}, "run_times": {"this_property": ["r²SCAN+SOC single point with band energies (16 atoms, 45 k-points, with a search for the band edges over many further k-points): 23 s on 16 vCPUs (Intel Xeon)."]}}